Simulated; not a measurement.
{"formula": "SrCa2Au", "space_group": "Cmcm", "property": "orbital make-up of the electronic states", "method": {"name": "r²SCAN, with Löwdin's projections of the states", "program": "our DFT code", "known_error": "In our tests on 61 crystals, our DFT code and VASP agreed within 0.05 eV on a centre and 1 point on a share nine times in ten, but another choice of orbitals often changes a share by 10 to 60% of itself, and typically moves a centre by 0.1 eV, or by 0.3 for an early metal's d and 0.7 for a metal's p."}, "notes": ["Our DFT code projects the states on free atoms' orbitals, made orthogonal by Löwdin's method, and our own script averages over energy, so counts and shares are approximate.", "The values leave out spin–orbit coupling."], "caution": "Some of these results are doubtful; see the notes after them.", "values": {"filled_shells": null, "shares_at_the_fermi_level_percent": null}, "structure": {"cell": {"a": 4.312, "b": 13.608, "c": 9.677}, "sites": [["Sr", "4c", 0, 0.0701, 0.25], ["Ca", "8f", 0, 0.3468, 0.0658], ["Au", "4c", 0, 0.7487, 0.25]], "relaxed_in": "r²SCAN", "starting_structure": "a calculated one from the Alexandria database"}, "ground_state": {"method": "r²SCAN", "program": "our DFT code", "energy_above_hull_meV_per_atom": 21, "magnetic_order": "ferromagnetic", "kind_of_order_is_decided_in_this_method": false}, "notes_on_the_results": {"notes": ["A run for this analysis departs from the ground state's: a moment differs by 0.17 μB. So one of the two isn't converged, or they are in different states. For that reason its figures, which follow, don't count as the crystal's values. Filled states per atom, of the shells that this analysis covers, with their centre, and in brackets their mean energies around the 10% and the 90% mark: Au 5d, 9.9 electrons at −4.82 eV (−4.97 to −4.68). Energies are from the Fermi level, and states are counted down to −12 eV. A shell may have gaps between its marks, and a little weight in a distant band can pull either one far out.", "A run for this analysis departs from the ground state's: a moment differs by 0.17 μB. So one of the two isn't converged, or they are in different states. For that reason its figures, which follow, don't count as the crystal's values. States at the Fermi level, per eV and per atom of each element: Sr 4d 0.905, Ca 3d 0.635 and Au 5d 0.037. So the states there are 25% Sr 4d, 35% Ca 3d, 1% Au 5d and 39% in other orbitals. The d shells of Sr and Ca are wide enough to take in part of their neighbours' states, so their shares can be too high. All the states, of both spins, per eV and atom: 0.902 at the Fermi level. Below it they average 0.711 over 0.3 eV and 0.491 over 1.5 eV, and above it 1.009 and 1.143. Within 1.5 eV of the Fermi level, and averaged over about 0.1 eV, that density is highest (1.37) at +0.70 eV. It is lowest (0.22) at −1.35 eV.", "The remaining notes are on the crystal's structure and ground state.", "The magnetic order is undecided, since the lowest states are too close to rank with confidence. DFT often gives a metal weak moments that the real one lacks, so this one's may not be real."]}, "run_times": {"this_property": ["Our DFT code, r²SCAN single point with density of states, 4 runs (8 atoms, 1,792-point k-mesh for the density of states, spin-polarised): from 1.7 min (324 k-points) to 3.5 min (1,014 k-points) on 16 vCPUs (AMD EPYC), summing to 10 min.", "Of these, the runs added for the analysis of the shells (methods run: r²SCAN) used 82 vCPU-minutes.", "Of these, the runs added for the analysis of the Fermi level (methods run: r²SCAN) used 83 vCPU-minutes.", "A calculation may also rest on runs that weren't added for it."]}}